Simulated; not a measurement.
{"formula": "Cm2Br5", "space_group": "P2_1/m", "property": "relaxed structure and formation energy", "method": {"name": "r²SCAN+rVV10", "program": "dft", "known_error": "On compounds of Pa to Cm in our tests, with or without rVV10, it missed over 50 measured formation enthalpies by 0.07 to 0.08 eV per atom and 147 volumes by 2.2% on average."}, "notes": ["DFT took every step of the relaxation. No distortion of lower symmetry was looked for, except any that an order of spins or orbitals brings, so the crystal may be unstable against one.", "The values with spin–orbit coupling rest on a further run, with no atom moved and the spins started along c. All the others leave it out. With Pa to Cm we haven't tested the coupling's effect on the formation energy against measurement, and it can differ much between functionals and between programs.", "The hull is built from a list of measured and predicted phases of these elements, in the same method. Most of those were relaxed by a learned potential and then loosely by DFT, which in a few left the potential's cell as it was.", "In our tests the cohesive energies of Th to Cm missed by up to 1 eV per atom.", "The density takes Cm's mass number as 247.", "A label such as Cm1 counts that element's sites, in the structure's order.", "Our list of phases has no other structure of this formula, so none was compared.", "Nearly all the compounds of Cm from which the hull is built are copies of like elements' compounds, so a missing competing phase is likelier than usual.", "Curium has no stable isotope, so this crystal is radioactive.", "A non-collinear magnetic order, of which none was calculated, may be lower.", "Its gap is called direct or indirect in the zone of the magnetic cell, which is twice as large as the crystal's primitive cell and folds its bands.", "Its band edges weren't searched for again with spin–orbit coupling, so its gap with that may be too wide. Its two gaps alone don't show whether spin–orbit coupling has inverted the bands.", "With spin–orbit coupling a gap in r²SCAN+rVV10 is usually too narrow, unless the bands are inverted, so it needn't be nearer the real one than the gap without.", "r²SCAN+rVV10 can choose the wrong magnetic order, or give one to a crystal that really has none."], "caution": "Some of these results are doubtful; see the notes after them.", "values": {"formation_energy_eV_per_atom": -1.965, "energy_above_hull_meV_per_atom": 0, "cohesive_energy_eV_per_atom": 4.21, "band_gap_eV": 0.42, "gap_is_direct": false, "least_direct_gap_eV": 0.46, "density_g_per_cm3": 7.08, "volume_Å3_per_atom": 29.96, "magnetic_order": "antiferromagnetic", "kind_of_order_is_decided_in_this_method": true, "net_moment_μB_per_formula_unit": 0.0, "formation_energy_with_spin_orbit_eV_per_atom": -1.938, "band_gap_with_spin_orbit_eV": 0.27, "dimensions_of_bonding": 2, "is_polar": false, "nearest_neighbours_Å": {"Cm–Br": 2.9}, "neighbours": {"Cm1": "7 Br at 2.90 to 3.07 Å", "Cm2": "8 Br (7 at 2.95 to 3.07 and 1 at 3.71 Å)", "Br1 and Br3": "3 Cm at 2.95 to 2.99 Å", "Br2": "3 Cm (2 at 2.90 and 1 at 3.71 Å, the nearest two 88° apart)", "Br4 and Br5": "3 Cm at 2.96 to 3.07 Å"}, "lowest_mixture_of_other_formulas": [{"formula": "CmBr3", "space_group": "Cmcm", "share_of_atoms": 0.571, "formation_energy_eV_per_atom": -2.057, "structure_is_by_analogy": true}, {"formula": "CmBr2", "space_group": "P6_3/mmc", "share_of_atoms": 0.429, "formation_energy_eV_per_atom": -1.834, "structure_is_by_analogy": true}], "energy_above_that_mixture_meV_per_atom": -3}, "structure": {"cell": {"a": 7.867, "b": 4.051, "c": 13.161, "beta": 89.96}, "sites": [["Cm", "2e", 0.0799, 0.25, 0.3409], ["Cm", "2e", 0.59, 0.25, 0.8415], ["Br", "2e", 0.145, 0.25, 0.1169], ["Br", "2e", 0.1596, 0.25, 0.7258], ["Br", "2e", 0.4545, 0.25, 0.3197], ["Br", "2e", 0.6444, 0.25, 0.0727], ["Br", "2e", 0.8084, 0.25, 0.5089]], "relaxed_in": "r²SCAN+rVV10", "before_relaxation": {"source": "a guess, made by putting other elements into another crystal's structure, with its cell estimated from like compounds, by learned potentials and a fit to DFT's volumes", "space_group": "P2_1/m", "cell": {"a": 7.896, "b": 4.112, "c": 13.716, "beta": 91.18}, "sites": [["Cm", "2e", 0.0789, 0.25, 0.3424], ["Cm", "2e", 0.5862, 0.25, 0.8442], ["Br", "2e", 0.1506, 0.25, 0.1237], ["Br", "2e", 0.1547, 0.25, 0.7213], ["Br", "2e", 0.4485, 0.25, 0.314], ["Br", "2e", 0.6449, 0.25, 0.0698], ["Br", "2e", 0.8105, 0.25, 0.5129]]}}, "notes_on_the_results": {"notes": ["Through its 7 Br, Cm1 shares edges with 6 Cm, and corners with 2 Cm. Through its 8 Br, Cm2 shares faces with 2 Cm, edges with 4 Cm, and corners with 2 Cm.", "The strongest bonds, judged by their lengths, form layers, and the shortest contact between those is Br–Br at 3.68 Å.", "The formation energy is relative to antiferromagnetic distorted double hcp Cm and solid Br₂.", "The relaxed crystal is itself among the listed phases, one built by analogy with a form of Ce₂Br₅.", "In r²SCAN+rVV10, a gap as narrow as this crystal's is often half the real one, or less."]}, "run_times": {"relaxation_and_ground_state": ["r²SCAN+rVV10 single point (14 atoms, 24 k-points, spin-polarised): 1.9 min on 4 vCPUs (Intel Xeon).", "r²SCAN+rVV10 single point, 22 runs (spin-polarised, light settings): from 27 s to 93 s (both of those: 28 atoms, 24 k-points) on 16 vCPUs, summing to 21 min.", "r²SCAN+rVV10 relaxation, 8 runs (spin-polarised): from 72 s (28 atoms, 48 k-points, 2 steps) to 8.9 min (28 atoms, 24 k-points, 8 steps) on 16 vCPUs, summing to 42 min.", "r²SCAN+rVV10 single point with band energies, 4 runs (28 atoms, spin-polarised): from 91 s (18 k-points, bands at 16 k-points) to 3.7 min (48 k-points, bands at 66 k-points) on 16 vCPUs (Intel Xeon), summing to 10 min.", "r²SCAN+rVV10+SOC single point with band energies (28 atoms, 18 k-points, bands at 16 k-points): 14 min on 16 vCPUs (AMD EPYC).", "Together these used 23 vCPU-hours."]}}